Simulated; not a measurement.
{"formula": "Sr2CuGe2O7", "space_group": "P-42_1m", "property": "dielectric response", "method": {"name": "r²SCAN finite displacements for the vibrations and the Born charges, by forces and Berry phases, and HSE06 perturbation theory for the electronic permittivity, at 0 K, in its magnetic order", "program": "dft", "known_error": "In our tests of this method on magnetic insulators in which HSE06 gave a value, most of them with a U, the electronic permittivity was typically 5% from the measured one (12 crystals, whose mean errors reached 10%), and the static one typically 7% (15, many measured at room temperature, whose mean errors reached 21%)."}, "notes": ["Perturbation theory here doesn't take r²SCAN with spin, so the electronic permittivity is HSE06's, on the same structure.", "The indices and the reflectance, at normal incidence, hold well below the gap and above the vibrations, and the polarisability is by Clausius and Mossotti's relation. A single permittivity is a mean over directions, and the single index and the reflectance follow from the mean electronic permittivity. The principal indices are listed lowest first, and the birefringence is their spread.", "Tensors have x along a and y in the plane of a and b, and a Born tensor is that of the atom at its site's listed position, with a row for each direction of the field. An element's sites are numbered in the structure's order.", "The listed frequencies are harmonic, at Γ and transverse, with each degenerate set given once. Stability away from Γ wasn't calculated.", "The remaining notes are on the crystal's structure and ground state.", "r²SCAN can choose the wrong magnetic order, or give one to a crystal that really has none."], "caution": "Some of these results are doubtful; see the notes after them.", "values": {"static_permittivity": null, "electronic_permittivity": 3.04, "ionic_permittivity": null, "refractive_index": 1.74, "principal_refractive_indices": [1.71, 1.76, 1.76], "birefringence": 0.05, "reflectance_below_the_gap": 0.073, "electronic_polarisability_Å3_per_formula_unit": 17.3, "static_permittivity_tensor": null, "electronic_permittivity_tensor": [[3.1, 0, 0], [0, 3.1, 0], [0, 0, 2.92]], "born_charges_e": [{"site": "Sr", "mean": 2.5, "tensor": [[2.42, 0.2, -0.04], [0.2, 2.42, -0.04], [-0.07, -0.07, 2.64]]}, {"site": "Cu", "mean": 2.36, "tensor": [[2.83, 0.07, 0], [-0.07, 2.83, 0], [0, 0, 1.41]]}, {"site": "Ge", "mean": 3.14, "tensor": [[3.33, -0.13, -0.06], [-0.13, 3.33, -0.06], [0, 0, 2.76]]}, {"site": "O1", "mean": -2.12, "tensor": [[-2.34, 0.82, 0], [0.82, -2.34, 0], [0, 0, -1.67]]}, {"site": "O2", "mean": -1.78, "tensor": [[-1.61, -0.08, 0.01], [-0.08, -1.61, 0.01], [0.02, 0.02, -2.12]]}, {"site": "O3", "mean": -1.99, "tensor": [[-1.7, -0.67, 0.22], [-0.59, -2.7, 0.13], [0.13, 0.03, -1.58]]}], "infrared_active_frequencies_cm-1": [8, 75, 86, 110, 113, 138, 157, 165, 174, 188, 211, 221, 243, 273, 276, 302, 360, 389, 397, 456, 469, 499, 706, 710, 771, 771, 805, 837], "permittivity_that_each_adds": null, "other_optical_frequencies_cm-1": [26, 29, 71, 112, 122, 126, 128, 142, 191, 204, 220, 229, 302, 313, 346, 364, 424, 457, 506, 753, 775, 812, 817], "highest_polar_longitudinal_frequency_cm-1": 849}, "structure": {"cell": {"a": 8.295, "c": 5.209}, "sites": [["Sr", "4e", 0.1652, 0.6652, 0.4906], ["Cu", "2a", 0, 0, 0], ["Ge", "4e", 0.3595, 0.8595, 0.033], ["O", "2c", 0, 0.5, 0.8281], ["O", "4e", 0.3656, 0.8656, 0.7025], ["O", "8f", 0.0852, 0.1809, 0.8131]], "relaxed_in": "r²SCAN", "starting_structure": "a calculated one from the Materials Project"}, "ground_state": {"method": "r²SCAN", "program": "dft", "energy_above_hull_meV_per_atom": 49, "magnetic_order": "antiferromagnetic"}, "notes_on_the_results": {"notes": ["The static permittivity is too unsure to count as a result. A polar vibration, at 8 cm⁻¹, is too near zero to tell whether the crystal would distort, since for such a vibration a real frequency under 27 cm⁻¹ can't be told from an imaginary one. As calculated, the static permittivity would be 14.9 in the plane of a and b and 8.55 along c, with a mean of 12.8. The polar vibrations' mean frequency, weighted by what each adds and taken over inverse squares, is only roughly 16 cm⁻¹.", "The lowest optical vibration's kinetic energy is 62% O, 23% Sr and 12% Cu, and the highest one's 95% O.", "The stiffness against its softest strain is too small, or too uncertain, to tell whether the structure is mechanically stable.", "Where the gap without exact exchange is narrow or closed, as it is here, HSE06's electronic permittivity can be far off.", "For comparison, the crystal was relaxed again and calculated wholly in PBEsol, with a U of 7 eV on Cu. Its volume there is 0.8% smaller. Its gap on the k-mesh is then 2.12 eV. That gives a mean electronic permittivity of 3.52 and no firm static one, with the lowest vibration at 17i cm⁻¹. That relaxation, and any run in PBEsol with phonons or Berry phases, count in this record's times, but not in its values.", "The remaining notes are on the crystal's structure and ground state.", "Without a U, the gap in r²SCAN of a compound with moments on an open d shell can be several times too narrow."]}, "run_times": {"this_property": ["r²SCAN finite-difference Γ-point phonons with their ground state, 2 runs (24 atoms, spin-polarised): 38 min (72 k-points) and 80 min (250 k-points) on 16 vCPUs (AMD EPYC).", "r²SCAN single point with Berry-phase polarisation, 24 runs (24 atoms, 175 k-points, spin-polarised): 2.5 to 9.1 min each on 16 vCPUs, summing to 2.3 h.", "HSE06 single point (24 atoms, 24 k-points, spin-polarised): 70 s on 16 vCPUs (AMD EPYC).", "HSE06 DFPT permittivity and Born charges with their ground state (24 atoms, 24 k-points, spin-polarised): 29 min on 32 vCPUs (AMD EPYC).", "PBEsol+U single point, 4 runs (24 atoms, spin-polarised): from 9 s (16 k-points, light settings) to 22 s (24 k-points) on 4 vCPUs (AMD EPYC), summing to 63 s.", "PBEsol+U single point (24 atoms, 175 k-points, spin-polarised): 27 s on 16 vCPUs (AMD EPYC).", "PBEsol+U search for the lowest filling of the orbitals, 2 runs (24 atoms, 8 k-points, spin-polarised, light settings): 13 to 52 s each on 4 vCPUs (AMD EPYC).", "PBEsol+U relaxation (24 atoms, 24 k-points, spin-polarised, 6 steps): 23 s on 16 vCPUs (AMD EPYC).", "PBEsol+U single point with band energies, 2 runs (24 atoms, 175 k-points, spin-polarised): 33 s (bands at 11 k-points) and 44 s (bands at 43 k-points) on 16 vCPUs (AMD EPYC).", "PBEsol+U DFPT Γ-point phonons, permittivity and Born charges with their ground state (24 atoms, 54 k-points, 96-point k-mesh for the field's response in a reduced basis, spin-polarised): 43 min on 16 vCPUs (AMD EPYC).", "Together these used 96 vCPU-hours."]}}